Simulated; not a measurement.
{"formula": "BaIr4Ge6", "space_group": "I-42m", "property": "Bader charges", "method": {"name": "r²SCAN, with Bader's analysis of the density", "program": "our DFT code", "known_error": "In our tests on over 100 crystals, our DFT code's and VASP's mean charges of an element differed by 0.01 e in the median, and by about 0.3 e at most, in perchlorates, where our DFT code's match a calculation with all the electrons."}, "notes": ["Sites are numbered by element in the order of the structure's list, and are given only where an element's atoms differ by 0.05 e or more.", "A Bader charge is not an oxidation state: in a salt it's usually smaller, and in an alloy it also counts how the atoms share the space.", "Our own script averages the atoms' charges, and gives any maximum of the density on a bond between two like atoms of a non-metal or metalloid to those atoms.", "Electrons between the atoms, as in an electride, count as an atom's unless the density has a maximum there.", "The values leave out spin–orbit coupling."], "values": {"mean_charges_e": {"Ba": 1.24, "Ir": -0.83, "Ge": 0.35}, "charges_of_unlike_sites_e": {"Ge1": 0.29, "Ge2": 0.38}, "mean_basin_volumes_Å3": {"Ba": 21.9, "Ir": 20.4, "Ge": 16.8}}, "structure": {"cell": {"a": 6.752, "c": 8.972}, "sites": [["Ba", "2a", 0, 0, 0], ["Ir", "8i", 0.1739, 0.1739, 0.4089], ["Ge", "4c", 0, 0.5, 0], ["Ge", "8i", 0.1755, 0.1755, 0.6922]], "relaxed_in": "r²SCAN", "starting_structure": "a calculated one from the Open Quantum Materials Database"}, "ground_state": {"method": "r²SCAN", "program": "our DFT code", "energy_above_hull_meV_per_atom": 61, "magnetic_order": "none"}, "run_times": {"this_property": ["Our DFT code, r²SCAN single point with Bader charges (11 atoms, 432 k-points): 46 s on 4 vCPUs (AMD EPYC)."]}}